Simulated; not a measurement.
{"formula": "BaGa2Sb2", "space_group": "R-3m", "property": "band gap", "method": {"name": "HSE06, without phonons or spin–orbit coupling, but for the values that name the coupling", "program": "dft", "known_error": "In our tests HSE06 closed several narrow gaps, of up to 0.3 eV, and an optical one of 0.75 eV. A zero can also be false where the real crystal has a lower symmetry."}, "notes": ["The remaining notes are on the crystal's structure and ground state.", "The ground state's two gaps alone don't show whether spin–orbit coupling has inverted the bands."], "caution": "The crystal's structure or ground state is in some doubt; see the notes after the results.", "structure": {"cell": {"a": 4.424, "c": 27.201}, "sites": [["Ba", "3a", 0, 0, 0], ["Ga", "6c", 0, 0, 0.4553], ["Sb", "6c", 0, 0, 0.2468]], "relaxed_in": "r²SCAN+rVV10", "starting_structure": "a calculated one from the Alexandria database"}, "values": {"band_gap_eV": 0.0, "band_gap_with_spin_orbit_eV": 0.0}, "measured": ["Measured on BaGa2Sb2 (orthorhombic, Pnma): band gap 0.35 eV (approximate)."], "ground_state": {"method": "r²SCAN+rVV10", "program": "dft", "energy_above_hull_meV_per_atom": 60, "band_gap_eV": 0.0, "band_gap_with_spin_orbit_eV": 0.05, "magnetic_order": "none"}, "notes_on_the_results": {"notes": ["The bands touch, cross or nearly do, so any gap is under 0.05 eV.", "The band edges aren't followed once the gap has closed, so how far the bands overlap or have crossed is unknown.", "When HSE06 is made self-consistent with spin–orbit coupling, any gap is still under 0.05 eV.", "The remaining notes are on the crystal's structure and ground state.", "The crystal lies 60 meV per atom above another structure of this formula, a measured one (COD 4319982) in space group Pnma.", "The ground state's bands, in r²SCAN+rVV10, touch or overlap only slightly, and that functional can close a real gap."]}, "run_times": {"this_property": ["HSE06 single point with band energies (5 atoms, 100 k-points, bands at 3 k-points): 12 s on 16 vCPUs (AMD EPYC).", "HSE06+SOC single point with band energies (5 atoms, 100 k-points, bands at 2 k-points): 1.7 min on 16 vCPUs (AMD EPYC).", "Together these used 30 vCPU-minutes."]}}